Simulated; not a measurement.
{"series": "Two layers of SnSe₂, antiparallel", "what_changes": "the vertical pressure", "about": "These values are gathered from the members' own records, and the series may have further members that aren't given here. A pair of members is compared in the methods that have both. The methods disagree on it if two put it in opposite orders, each by more than any stated margin, and it's otherwise too close to tell if one is within that margin. Signs are counted likewise. A percentage is null where the mean size is within the margin. Agreement between methods doesn't show that they're right.", "quantities": [{"quantity": "the size of the change in the potential's step between the two hollow stackings, in mV", "methods_and_checks": ["Plane-wave PAW DFT in VASP, for free-standing layers with static nuclei, each in its method's own structure. Any values in HSE06 or the RPA are instead single points on the r²SCAN+rVV10 structures. Each layer's type of structure is assumed, and it may never have been made in that form. r²SCAN+rVV10's steps are 10% off measured ones in bilayers and 20% in thicker stacks, for BN and dichalcogenides. It puts MoS₂'s above those of WS₂, MoSe₂ and WSe₂, where the one study of all four puts it lowest. Barriers, binding energies and gaps weren't checked against measurements, and the one wall's width that was is 51% too large. "], "members": [{"member": "0 GPa", "r²SCAN+rVV10": 33.5, "LDA": 77.8, "HSE06-D3(BJ)": 28.9}, {"member": "1 GPa", "r²SCAN+rVV10": 50.9, "LDA": 93.1, "HSE06-D3(BJ)": 46.4}, {"member": "2 GPa", "r²SCAN+rVV10": 67.5, "LDA": 106.2, "HSE06-D3(BJ)": 64.0}, {"member": "4 GPa", "r²SCAN+rVV10": 100.5, "LDA": 128.5, "HSE06-D3(BJ)": 100.7}, {"member": "8 GPa", "note": "In rev-vdW-DF2, optB86b-vdW and LDA at least one stacking is a semimetal, so the barriers, and any energies from the usual k-points, are rough. Its own record lists a doubt.", "r²SCAN+rVV10": 160.4, "LDA": 162.6, "HSE06-D3(BJ)": 170.6}], "agreement": {"all methods": {"on_each_member's_sign": {"agree": 5, "disagree": 0}, "on_each_pair's_order": {"agree": 10, "disagree": 0}}, "LDA against r²SCAN+rVV10": {"on_each_member's_sign": {"agree": 5, "disagree": 0}, "on_each_pair's_order": {"agree": 10, "disagree": 0}, "mean_difference": 31.1, "mean_absolute_difference_as_percent_of_the_mean_size": 37.6, "mean_absolute_difference_in_changes_between_members_as_percent_of_their_mean_size": 32.4}, "HSE06-D3(BJ) against r²SCAN+rVV10": {"on_each_member's_sign": {"agree": 5, "disagree": 0}, "on_each_pair's_order": {"agree": 10, "disagree": 0}, "mean_difference": -0.44, "mean_absolute_difference_as_percent_of_the_mean_size": 5.6, "mean_absolute_difference_in_changes_between_members_as_percent_of_their_mean_size": 11.3}}}, {"quantity": "the barrier to sliding out of the lower hollow, in meV per cell"}, {"quantity": "the spacing in the lower hollow, in Å", "methods_and_checks": ["Plane-wave PAW DFT in VASP, for free-standing layers with static nuclei, each in its method's own structure. Any values in HSE06 or the RPA are instead single points on the r²SCAN+rVV10 structures. Each layer's type of structure is assumed, and it may never have been made in that form. r²SCAN+rVV10's steps are 10% off measured ones in bilayers and 20% in thicker stacks, for BN and dichalcogenides. It puts MoS₂'s above those of WS₂, MoSe₂ and WSe₂, where the one study of all four puts it lowest. Barriers, binding energies and gaps weren't checked against measurements, and the one wall's width that was is 51% too large. "], "members": [{"member": "0 GPa", "r²SCAN+rVV10": 3.107, "LDA": 2.707}, {"member": "1 GPa", "r²SCAN+rVV10": 2.928, "LDA": 2.586}, {"member": "2 GPa", "r²SCAN+rVV10": 2.805, "LDA": 2.496}, {"member": "4 GPa", "r²SCAN+rVV10": 2.63, "LDA": 2.368}, {"member": "8 GPa", "note": "In rev-vdW-DF2, optB86b-vdW and LDA at least one stacking is a semimetal, so the barriers, and any energies from the usual k-points, are rough. Its own record lists a doubt.", "r²SCAN+rVV10": 2.41, "LDA": 2.204}], "agreement": {"margin": 0.005, "all methods": {"on_each_member's_sign": {"agree": 5, "disagree": 0}, "on_each_pair's_order": {"agree": 10, "disagree": 0}}, "LDA against r²SCAN+rVV10": {"on_each_member's_sign": {"agree": 5, "disagree": 0}, "on_each_pair's_order": {"agree": 10, "disagree": 0}, "mean_absolute_difference_as_percent_of_the_mean_size": 10.9, "mean_absolute_difference_in_changes_between_members_as_percent_of_their_mean_size": 27.7}}}, {"quantity": "the gap in the hollow that is lower in r²SCAN+rVV10, in eV", "methods_and_checks": ["Plane-wave PAW DFT in VASP, for free-standing layers with static nuclei, each in its method's own structure. Any values in HSE06 or the RPA are instead single points on the r²SCAN+rVV10 structures. Each layer's type of structure is assumed, and it may never have been made in that form. r²SCAN+rVV10's steps are 10% off measured ones in bilayers and 20% in thicker stacks, for BN and dichalcogenides. It puts MoS₂'s above those of WS₂, MoSe₂ and WSe₂, where the one study of all four puts it lowest. Barriers, binding energies and gaps weren't checked against measurements, and the one wall's width that was is 51% too large. "], "members": [{"member": "0 GPa", "r²SCAN+rVV10": 0.957, "LDA": 0.495, "HSE06": 1.318}, {"member": "1 GPa", "r²SCAN+rVV10": 0.957, "LDA": 0.502, "HSE06": 1.313}, {"member": "2 GPa", "r²SCAN+rVV10": 0.963, "LDA": 0.479, "HSE06": 1.315}, {"member": "4 GPa", "r²SCAN+rVV10": 0.901, "LDA": 0.392, "HSE06": 1.276}, {"member": "8 GPa", "note": "In rev-vdW-DF2, optB86b-vdW and LDA at least one stacking is a semimetal, so the barriers, and any energies from the usual k-points, are rough. Its own record lists a doubt.", "r²SCAN+rVV10": 0.746, "LDA": 0.278, "HSE06": 1.105}]}, {"quantity": "a lone shear wall's width in the continuum model, in nm", "methods_and_checks": ["Plane-wave PAW DFT in VASP, for free-standing layers with static nuclei, each in its method's own structure. Any values in HSE06 or the RPA are instead single points on the r²SCAN+rVV10 structures. Each layer's type of structure is assumed, and it may never have been made in that form. r²SCAN+rVV10's steps are 10% off measured ones in bilayers and 20% in thicker stacks, for BN and dichalcogenides. It puts MoS₂'s above those of WS₂, MoSe₂ and WSe₂, where the one study of all four puts it lowest. Barriers, binding energies and gaps weren't checked against measurements, and the one wall's width that was is 51% too large. "], "members": [{"member": "0 GPa", "r²SCAN+rVV10": 3.6, "LDA": 2.69}, {"member": "1 GPa", "r²SCAN+rVV10": 2.88, "LDA": 2.27}, {"member": "2 GPa", "r²SCAN+rVV10": 2.49, "LDA": 2.03}, {"member": "4 GPa", "r²SCAN+rVV10": 2.04, "LDA": 1.76}, {"member": "8 GPa", "note": "In rev-vdW-DF2, optB86b-vdW and LDA at least one stacking is a semimetal, so the barriers, and any energies from the usual k-points, are rough. Its own record lists a doubt.", "r²SCAN+rVV10": 1.62, "LDA": 1.53}]}]}